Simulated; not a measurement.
{"series": "the step Si–H–Si → Si–Si + H on a nearby anion, in a cell of charge +1, at the O vacancy of amorphous SiO₂ in a stack of SiO₂ on strained Si₀.₇₅Ge₀.₂₅(001), by its depth at interface 1, strained Si₀.₇₅Ge₀.₂₅(001) under SiO₂", "what_changes": "its depth, and with it the local bonds and strain, which differ from site to site", "about": "These values are gathered from the members' own records, and the series may have further members that aren't given here. A pair of members is compared in the methods that have both. The methods disagree on it if two put it in opposite orders, each by more than any stated margin, and it's otherwise too close to tell if one is within that margin. Signs are counted likewise. A percentage is null where the mean size is within the margin. Agreement between methods doesn't show that they're right.", "quantities": [{"quantity": "the barrier from the start, in eV", "methods_and_checks": ["Plane-wave PAW DFT, with waves that fade out about a cutoff of 510 eV and end at 561, the one k-point (¼, ¼, ¼) and 0.01 eV of Gaussian smearing. A learned potential proposed each route, and r²SCAN and HSE06 each relaxed its ends and its elastic band, unless a member's note says otherwise. The other hybrids are single points on HSE06's path, and the other functionals on r²SCAN's. Each member has its own lowest route, so the partner atoms can differ, as well as what the series changes. A route has a start and an end. Each is this route's own local minimum, with the reactants or the products side by side, and their lowest form can lie well under it. Against 10 measured activation energies of H₂'s reaction with dangling bonds and of the H's loss, with zero-point terms, HSE06 was 0.35 eV off on average (16% of their size). That missed our marks, but beat predicting no change between like cases. The others' mean misses were: HISS 0.36 eV (17%), r²SCAN 0.39 eV (18%). At the Si and Ge of a channel, its barriers counted from H₂ in the gas were on average 0.33 eV too low (21%), and its energies to free an H atom 0.48 eV too high (18%). Some of the measured barriers count from H₂ dissolved in the oxide, which could move that first error by 0.1 eV (6%) either way. Those are all in Si, SiGe, SiC or SiO₂, and no other material's, passivant's or step's energy was checked. On SiO₂ on strained Si₀.₇₅Ge₀.₂₅(001): The disorder of so small a cell leaves a built-in field of about 0.5 V/nm in the film, in HSE06, which shifts its levels with depth. The alloy's order has two planes of pure Si and two of half Ge in turn, which a trend with depth will follow. The three planes beside interface 2 have no Ge."], "members": [{"member": "at a depth of -0.9 Å (O208, which was bonded to two O, one Ge and one Si)", "HSE06": 1.76, "HISS": 1.98, "r²SCAN": 1.8}, {"member": "at a depth of 0.1 Å (O203, which was bonded to four O)", "note": "In HSE06 the path passes a well of at least 0.59 eV, so it is more than one step, and only one of its tops was climbed. In r²SCAN the path passes a well of at least 0.78 eV, so it is more than one step, and only one of its tops was climbed.", "HSE06": 1.86, "HISS": 2.07, "r²SCAN": 1.87}, {"member": "at a depth of 5.7 Å (O153, which was bonded to four O)", "note": "In r²SCAN another route's end, with the products placed otherwise, lies 0.29 eV under this one's, so the barrier from there is that much higher.", "HSE06": 2.46, "HISS": 2.76, "r²SCAN": 2.46}], "agreement": {"margin": 0.05, "all methods": {"on_each_member's_sign": {"agree": 3, "disagree": 0}, "on_each_pair's_order": {"agree": 3, "disagree": 0}}, "HISS against HSE06": {"on_each_member's_sign": {"agree": 3, "disagree": 0}, "on_each_pair's_order": {"agree": 3, "disagree": 0}, "mean_difference": 0.243, "mean_absolute_difference_as_percent_of_the_mean_size": 12.0, "mean_absolute_difference_in_changes_between_members_as_percent_of_their_mean_size": 12.9}, "r²SCAN against HSE06": {"on_each_member's_sign": {"agree": 3, "disagree": 0}, "on_each_pair's_order": {"agree": 3, "disagree": 0}, "mean_difference": 0.0167, "mean_absolute_difference_as_percent_of_the_mean_size": 0.8, "mean_absolute_difference_in_changes_between_members_as_percent_of_their_mean_size": 5.7}}}, {"quantity": "the reverse barrier, in eV", "methods_and_checks": ["Plane-wave PAW DFT, with waves that fade out about a cutoff of 510 eV and end at 561, the one k-point (¼, ¼, ¼) and 0.01 eV of Gaussian smearing. A learned potential proposed each route, and r²SCAN and HSE06 each relaxed its ends and its elastic band, unless a member's note says otherwise. The other hybrids are single points on HSE06's path, and the other functionals on r²SCAN's. Each member has its own lowest route, so the partner atoms can differ, as well as what the series changes. A route has a start and an end. Each is this route's own local minimum, with the reactants or the products side by side, and their lowest form can lie well under it. Against 10 measured activation energies of H₂'s reaction with dangling bonds and of the H's loss, with zero-point terms, HSE06 was 0.35 eV off on average (16% of their size). That missed our marks, but beat predicting no change between like cases. The others' mean misses were: HISS 0.36 eV (17%), r²SCAN 0.39 eV (18%). At the Si and Ge of a channel, its barriers counted from H₂ in the gas were on average 0.33 eV too low (21%), and its energies to free an H atom 0.48 eV too high (18%). Some of the measured barriers count from H₂ dissolved in the oxide, which could move that first error by 0.1 eV (6%) either way. Those are all in Si, SiGe, SiC or SiO₂, and no other material's, passivant's or step's energy was checked. On SiO₂ on strained Si₀.₇₅Ge₀.₂₅(001): The disorder of so small a cell leaves a built-in field of about 0.5 V/nm in the film, in HSE06, which shifts its levels with depth. The alloy's order has two planes of pure Si and two of half Ge in turn, which a trend with depth will follow. The three planes beside interface 2 have no Ge."], "members": [{"member": "at a depth of -0.9 Å (O208, which was bonded to two O, one Ge and one Si)", "HSE06": 1.02, "HISS": 1.15, "r²SCAN": 0.93}, {"member": "at a depth of 0.1 Å (O203, which was bonded to four O)", "note": "In HSE06 the path passes a well of at least 0.59 eV, so it is more than one step, and only one of its tops was climbed. In r²SCAN the path passes a well of at least 0.78 eV, so it is more than one step, and only one of its tops was climbed.", "HSE06": 1.13, "HISS": 1.26, "r²SCAN": 1.04}, {"member": "at a depth of 5.7 Å (O153, which was bonded to four O)", "note": "In r²SCAN another route's end, with the products placed otherwise, lies 0.29 eV under this one's, so the barrier from there is that much higher.", "HSE06": 1.51, "HISS": 1.59, "r²SCAN": 1.42}], "agreement": {"margin": 0.05, "all methods": {"on_each_member's_sign": {"agree": 3, "disagree": 0}, "on_each_pair's_order": {"agree": 3, "disagree": 0}}, "HISS against HSE06": {"on_each_member's_sign": {"agree": 3, "disagree": 0}, "on_each_pair's_order": {"agree": 3, "disagree": 0}, "mean_difference": 0.113, "mean_absolute_difference_as_percent_of_the_mean_size": 9.3, "mean_absolute_difference_in_changes_between_members_as_percent_of_their_mean_size": 10.2}, "r²SCAN against HSE06": {"on_each_member's_sign": {"agree": 3, "disagree": 0}, "on_each_pair's_order": {"agree": 3, "disagree": 0}, "mean_difference": -0.09, "mean_absolute_difference_as_percent_of_the_mean_size": 7.4, "mean_absolute_difference_in_changes_between_members_as_percent_of_their_mean_size": 0.0}}}, {"quantity": "the reaction energy, in eV", "methods_and_checks": ["Plane-wave PAW DFT, with waves that fade out about a cutoff of 510 eV and end at 561, the one k-point (¼, ¼, ¼) and 0.01 eV of Gaussian smearing. A learned potential proposed each route, and r²SCAN and HSE06 each relaxed its ends and its elastic band, unless a member's note says otherwise. The other hybrids are single points on HSE06's path, and the other functionals on r²SCAN's. Each member has its own lowest route, so the partner atoms can differ, as well as what the series changes. A route has a start and an end. Each is this route's own local minimum, with the reactants or the products side by side, and their lowest form can lie well under it. Against 10 measured activation energies of H₂'s reaction with dangling bonds and of the H's loss, with zero-point terms, HSE06 was 0.35 eV off on average (16% of their size). That missed our marks, but beat predicting no change between like cases. The others' mean misses were: HISS 0.36 eV (17%), r²SCAN 0.39 eV (18%). At the Si and Ge of a channel, its barriers counted from H₂ in the gas were on average 0.33 eV too low (21%), and its energies to free an H atom 0.48 eV too high (18%). Some of the measured barriers count from H₂ dissolved in the oxide, which could move that first error by 0.1 eV (6%) either way. Those are all in Si, SiGe, SiC or SiO₂, and no other material's, passivant's or step's energy was checked. On SiO₂ on strained Si₀.₇₅Ge₀.₂₅(001): The disorder of so small a cell leaves a built-in field of about 0.5 V/nm in the film, in HSE06, which shifts its levels with depth. The alloy's order has two planes of pure Si and two of half Ge in turn, which a trend with depth will follow. The three planes beside interface 2 have no Ge."], "members": [{"member": "at a depth of -0.9 Å (O208, which was bonded to two O, one Ge and one Si)", "HSE06": 0.74, "HISS": 0.83, "r²SCAN": 0.86}, {"member": "at a depth of 0.1 Å (O203, which was bonded to four O)", "note": "In HSE06 the path passes a well of at least 0.59 eV, so it is more than one step, and only one of its tops was climbed. In r²SCAN the path passes a well of at least 0.78 eV, so it is more than one step, and only one of its tops was climbed.", "HSE06": 0.72, "HISS": 0.82, "r²SCAN": 0.83}, {"member": "at a depth of 5.7 Å (O153, which was bonded to four O)", "note": "In r²SCAN another route's end, with the products placed otherwise, lies 0.29 eV under this one's, so the barrier from there is that much higher.", "HSE06": 0.95, "HISS": 1.17, "r²SCAN": 1.04}], "agreement": {"margin": 0.05, "all methods": {"on_each_member's_sign": {"agree": 3, "disagree": 0}, "on_each_pair's_order": {"agree": 2, "disagree": 0, "too_close_to_tell": 1}}, "HISS against HSE06": {"on_each_member's_sign": {"agree": 3, "disagree": 0}, "on_each_pair's_order": {"agree": 2, "disagree": 0, "too_close_to_tell": 1}, "mean_difference": 0.137, "mean_absolute_difference_as_percent_of_the_mean_size": 17.0, "mean_absolute_difference_in_changes_between_members_as_percent_of_their_mean_size": 56.5}, "r²SCAN against HSE06": {"on_each_member's_sign": {"agree": 3, "disagree": 0}, "on_each_pair's_order": {"agree": 2, "disagree": 0, "too_close_to_tell": 1}, "mean_difference": 0.107, "mean_absolute_difference_as_percent_of_the_mean_size": 13.3, "mean_absolute_difference_in_changes_between_members_as_percent_of_their_mean_size": 13.0}}}]}